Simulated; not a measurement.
{"formula": "C7H8BrNO2", "space_group": "P2_1/c", "property": "refractive index and optical absorption", "method": {"name": "r²SCAN+rVV10 by independent particles, moved to HSE06's gap, without excitons, local fields, phonons or spin–orbit coupling", "program": "dft", "known_error": "In our tests on three crystals of molecules or rare-gas atoms the refractive index was 6 to 9% too high, partly because their relaxed cells are denser than the measured ones."}, "notes": ["Local fields, which are strong in a molecule or a molecular ion, would lower the index most along its bonds, and can halve the birefringence, though they hardly changed a carbonate's.", "The onsets rest on HSE06's gap, which is too narrow in such crystals, and leave out excitons, which lower a real edge and so take back much of that error, or reverse it. In our two tests, that gap lay 0.3 and 0.4 eV above the measured edge of absorption.", "Coordinates of k are in the reciprocal axes of the conventional cell.", "The remaining notes are on the crystal's structure and ground state.", "In a crystal of molecules, the gap in r²SCAN+rVV10 was typically 35 to 45% narrower than by G₀W₀ in our tests."], "caution": "Some of these results are doubtful; see the notes after them.", "structure": {"cell": {"a": 5.908, "b": 8.238, "c": 16.034, "beta": 97.31}, "sites": [["C", "4e", 0.0304, 0.112, 0.128], ["C", "4e", 0.0802, 0.7099, 0.0165], ["C", "4e", 0.126, 0.2051, 0.9961], ["C", "4e", 0.14, 0.626, 0.0978], ["C", "4e", 0.172, 0.6996, 0.3819], ["C", "4e", 0.183, 0.1163, 0.069], ["C", "4e", 0.2265, 0.7095, 0.9547], ["H", "4e", 0.022, 0.0956, 0.8065], ["H", "4e", 0.037, 0.0639, 0.2555], ["H", "4e", 0.2486, 0.5297, 0.7105], ["H", "4e", 0.2393, 0.209, 0.9479], ["H", "4e", 0.2862, 0.6952, 0.334], ["H", "4e", 0.3415, 0.0486, 0.08], ["H", "4e", 0.3423, 0.0261, 0.6577], ["H", "4e", 0.3839, 0.6406, 0.9639], ["O", "4e", 0.0373, 0.6553, 0.1581], ["O", "4e", 0.309, 0.5217, 0.0999], ["N", "4e", 0.0785, 0.0075, 0.2011], ["Br", "4e", 0.4184, 0.1599, 0.7743]], "relaxed_in": "r²SCAN+rVV10", "starting_structure": "a measured one from the Crystallography Open Database"}, "values": {"refractive_index_at_long_wavelengths": 1.77, "electronic_permittivity": 3.13, "refractive_index_at_589_nm": 1.82, "refractive_index_at_589_nm_by_polarisation": {"along b": 1.72, "at 27° from a": 1.79, "at 20° from c": 1.93}, "birefringence_at_long_wavelengths": 0.193, "birefringence_at_589_nm": 0.215, "abbe_number": 23, "onset_of_direct_absorption_at_1_per_μm_eV": 4.19, "onset_above_band_gap_eV": 0.3, "onset_of_direct_absorption_at_10_per_μm_eV": 4.4, "direct_absorption_at_589_nm_per_μm": 0, "efficiency_of_an_ideal_solar_cell_0.5_μm_thick_by_direct_absorption_percent": 0.0}, "ground_state": {"method": "r²SCAN+rVV10", "program": "dft", "energy_above_hull_meV_per_atom": 167, "magnetic_order": "none"}, "notes_on_the_results": {"notes": ["Every transition is moved up by 0.81 eV, which makes the least direct gap 3.89 eV, as in HSE06. That is also its band gap.", "The transition across r²SCAN+rVV10's least direct gap, at the zone-boundary point k = (0.5, 0, 0), is weak: its Kane energy 2|p|²/m is 0.07 eV, as a mean over polarisations. That is summed over the 2 transitions within about 0.03 eV of the lowest. The first transition at that point whose mean Kane energy is 1 eV or more lies 1.23 eV higher.", "Some polarisation reaches 1 per μm at 3.95 eV, and at 4.26 eV all of them do, a spread of 0.32 eV. The first polarisation lies along c and the last along b, 90° apart. In between, the strongest absorption falls back to 1.0 per μm, at 4.09 eV.", "Up to 11 eV, the mean ε₂, smoothed by 0.1 eV, has peaks of 3.5 at 5.4 eV, 3.5 at 6.3 eV, 1.7 at 7.9 eV and 2.5 at 9.8 eV.", "Spin–orbit coupling, which is left out, narrows the band gap by 0.06 eV, and may move the onsets by as much.", "The remaining notes are on the crystal's structure and ground state.", "Its volume ends 5% smaller than in the measured structure from which it began. The calculation leaves out thermal and zero-point expansion."]}, "run_times": {"this_property": ["HSE06 single point with band energies (76 atoms, 8 k-points, bands at 4 k-points): 34 s on 32 vCPUs (Intel Xeon).", "r²SCAN+rVV10 single point with independent-particle optics (76 atoms, 30 k-points, 306 bands, k·p interpolation between the k-points): 71 s on 16 vCPUs (Intel Xeon).", "r²SCAN+rVV10 single point with independent-particle optics (76 atoms, 30 k-points, 1 k-point for the optics, 107 empty bands): 56 s on 16 vCPUs (Intel Xeon).", "Together these used 52 vCPU-minutes."]}}